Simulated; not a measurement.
{"material": "amorphous Hf₀.₉Sc₀.₁O₁.₉₅ on InSb", "family": "amorphous insulators on silicon, germanium and other cubic channels", "design": {"channel": "InSb", "host": "Hf", "guest": "Sc", "share": 0.1, "nitrogen": 0}, "what": "one periodic stack of amorphous Hf₀.₉Sc₀.₁O₁.₉₅ and InSb(001), with two interfaces", "formula": "Hf54In48Sc6O129Sb40", "method": "A stack is periodic, with two abrupt interfaces on InSb(001), and has no native oxide, interlayer, hydrogen or fixed charge. Both of the channel's faces end in In. The insulator has just enough extra anions to take the electrons of the faces' cut bonds. The insulator was melted and quenched between the faces by the learned potential PET-MAD, with every mass set to 25 u, under restraints that keep the channel whole, its back bonds free of anions, the anions apart and the film unpolarised. Then r²SCAN relaxed it for up to about eight steps at one k-point, with the channel's inner planes held, and lined up the two sides by the potentials at their atoms. The insulator's edges are medians over 6 cells of the glass alone, which PET-MAD quenched and r²SCAN relaxed. They are from PBE0 with 1/ε∞ of exact exchange, in one snapshot of PET-MAD's zero-point and 300 K vibrations. The channel's edges are HSE06's at r²SCAN's lattice, with the valence edge raised as spin–orbit coupling raises r²SCAN's. The code is our DFT code, but for the channel's lattice and spin–orbit shift and the glass's ε∞, which are VASP's.", "check_against_measurements": {"summary": "This method failed its check, against internal photoemission from one group on 12 channels and photoemission from seven groups on silicon. Between channels, a change in the insulator's conduction edge over the channel's valence edge was 0.68 eV off (root mean square), where 0.5 was allowed and predicting no change gives 0.70. A change of insulator was 0.69 eV off for electrons, against 0.64, and 0.87 for holes, against 0.92. Without silica, both were about twice as far off as predicting no change. Against internal photoemission, the conduction edges of insulators other than silica lay 0.5 eV too low on silicon, on average, and 0.5 eV too high on germanium. Barriers for holes were 0.7 eV too high on average, and Al₂O₃'s and HfO₂'s on silicon 0.9 to 2.3 eV too high. Nine of the alloy channels weren't compared, SiGe among them. The channel's gap, which the barrier for electrons subtracts, is unchecked, as are the density, the permittivity and the bonds.", "properties": {}}, "caveats": ["The potential feels no long-range field, and it sets where the ions near the interface end up, and so the interface's dipole. Melting eight pairs again in r²SCAN moved their mean barriers by up to 0.7 eV, and the standard errors leave that out.", "A stack has a gap if r²SCAN gives it over 0.3 eV at its one k-point. The others are averaged in, and the mean is unsound if they are the majority.", "By our own rule, a cell is partly crystallised if its cations' strongest Bragg peak is over half a perfect crystal's. Glassy ones have 0.15 to 0.4 of it, and some lie between.", "The hybrid's gaps of these glasses can miss those of real films by about 2 eV either way. Silica's is 9.9 eV against a measured 8.9 (Afanas'ev and Stesmans, 2000)."], "caution": "Some of these results are doubtful; see the notes after them.", "this_stack": {"electron_barrier_ev": 3.252, "hole_barrier_ev": 2.793, "r2scan_gap_at_one_k_point_ev": 0.723}, "mean_of_all_stacks": {"electron_barrier_ev": 3.158, "hole_barrier_ev": 2.886, "percent_with_a_gap": 100.0}, "partly_crystallised": false, "strongest_bragg_peak_of_the_cations": 0.236, "mean_atom_of_the_channel_faces": {"bonds_to_insulator_anions": 2.312, "bonds_to_insulator_cations": 0.0, "bonds_along_the_face": 0.0, "share_with_under_four_bonds": 0.0}, "largest_force_left_ev_angstrom": 0.055, "quench_ps": 13.8, "structure_from_learned_potential": {"lattice_angstrom": [[13.113, 0.0, 0.0], [0.0, 13.113, 0.0], [0.0, 0.0, 33.459]], "sites_fractional": [["In", 0.9626, 0.9794, 0.5077], ["In", 0.2564, 0.2171, 0.5069], ["In", 0.9919, 0.4653, 0.4751], ["In", 0.1827, 0.6997, 0.4917], ["In", 0.5412, 0.0728, 0.4867], ["In", 0.763, 0.2848, 0.4997], ["In", 0.5134, 0.5205, 0.4933], ["In", 0.6896, 0.7224, 0.4868], ["Sb", 0.1418, 0.3457, 0.4403], ["Sb", 0.3717, 0.1346, 0.4399], ["Sb", 0.0982, 0.8699, 0.4493], ["Sb", 0.3591, 0.6219, 0.446], ["Sb", 0.6258, 0.3817, 0.4408], ["Sb", 0.8597, 0.1192, 0.4495], ["Sb", 0.6111, 0.8853, 0.4407], ["Sb", 0.8577, 0.6186, 0.4439], ["In", 0.9934, 0.2367, 0.3955], ["In", 0.2435, 0.9926, 0.3951], ["In", 0.9884, 0.7438, 0.394], ["In", 0.2468, 0.4927, 0.3933], ["In", 0.5026, 0.2564, 0.3914], ["In", 0.7502, 0.9972, 0.3931], ["In", 0.4891, 0.7476, 0.3944], ["In", 0.7474, 0.4985, 0.3901], ["Sb", 0.125, 0.125, 0.3429], ["Sb", 0.375, 0.375, 0.3429], ["Sb", 0.125, 0.625, 0.3429], ["Sb", 0.375, 0.875, 0.3429], ["Sb", 0.625, 0.125, 0.3429], ["Sb", 0.875, 0.375, 0.3429], ["Sb", 0.625, 0.625, 0.3429], ["Sb", 0.875, 0.875, 0.3429], ["In", 0.0, 0.0, 0.2939], ["In", 0.25, 0.25, 0.2939], ["In", 0.0, 0.5, 0.2939], ["In", 0.25, 0.75, 0.2939], ["In", 0.5, 0.0, 0.2939], ["In", 0.75, 0.25, 0.2939], ["In", 0.5, 0.5, 0.2939], ["In", 0.75, 0.75, 0.2939], ["Sb", 0.125, 0.375, 0.2449], ["Sb", 0.375, 0.125, 0.2449], ["Sb", 0.125, 0.875, 0.2449], ["Sb", 0.375, 0.625, 0.2449], ["Sb", 0.625, 0.375, 0.2449], ["Sb", 0.875, 0.125, 0.2449], ["Sb", 0.625, 0.875, 0.2449], ["Sb", 0.875, 0.625, 0.2449], ["In", 0.0, 0.25, 0.196], ["In", 0.25, 0.0, 0.196], ["In", 0.0, 0.75, 0.196], ["In", 0.25, 0.5, 0.196], ["In", 0.5, 0.25, 0.196], ["In", 0.75, 0.0, 0.196], ["In", 0.5, 0.75, 0.196], ["In", 0.75, 0.5, 0.196], ["Sb", 0.125, 0.125, 0.147], ["Sb", 0.375, 0.375, 0.147], ["Sb", 0.125, 0.625, 0.147], ["Sb", 0.375, 0.875, 0.147], ["Sb", 0.625, 0.125, 0.147], ["Sb", 0.875, 0.375, 0.147], ["Sb", 0.625, 0.625, 0.147], ["Sb", 0.875, 0.875, 0.147], ["In", 0.0059, 0.9976, 0.097], ["In", 0.2573, 0.2409, 0.1001], ["In", 0.9917, 0.5077, 0.1007], ["In", 0.2629, 0.7468, 0.0932], ["In", 0.505, 0.9948, 0.0959], ["In", 0.7479, 0.2508, 0.0955], ["In", 0.4961, 0.5076, 0.0957], ["In", 0.7586, 0.7406, 0.0983], ["Sb", 0.1402, 0.3908, 0.0629], ["Sb", 0.3697, 0.1192, 0.0466], ["Sb", 0.1389, 0.8817, 0.0441], ["Sb", 0.3913, 0.6296, 0.036], ["Sb", 0.6183, 0.3817, 0.0452], ["Sb", 0.8873, 0.1311, 0.0485], ["Sb", 0.6416, 0.8664, 0.0477], ["Sb", 0.8594, 0.6002, 0.0468], ["In", 0.0211, 0.2787, 0.0121], ["In", 0.2111, 0.0533, 0.9914], ["In", 0.9999, 0.7346, 0.0138], ["In", 0.2478, 0.4872, 0.0011], ["In", 0.4571, 0.2808, 0.0024], ["In", 0.8073, 0.9631, 0.006], ["In", 0.5704, 0.7212, 0.9885], ["In", 0.7288, 0.4759, 0.9807], ["O", 0.9897, 0.0184, 0.8031], ["O", 0.853, 0.2595, 0.7505], ["O", 0.4748, 0.4109, 0.8313], ["O", 0.2708, 0.7723, 0.6374], ["O", 0.1293, 0.902, 0.7799], ["Hf", 0.7033, 0.1556, 0.5879], ["O", 0.6996, 0.9993, 0.5736], ["O", 0.8005, 0.95, 0.9428], ["O", 0.7437, 0.8445, 0.7918], ["O", 0.9328, 0.1996, 0.8171], ["Hf", 0.7797, 0.8615, 0.581], ["O", 0.1313, 0.3218, 0.9045], ["O", 0.8507, 0.9971, 0.7506], ["Hf", 0.8069, 0.2445, 0.6865], ["Hf", 0.444, 0.8416, 0.7443], ["Hf", 0.3755, 0.6935, 0.6719], ["Hf", 0.256, 0.8792, 0.8172], ["O", 0.391, 0.0136, 0.6037], ["Hf", 0.8209, 0.7728, 0.8369], ["Hf", 0.0465, 0.2593, 0.8604], ["O", 0.583, 0.8324, 0.9461], ["O", 0.5593, 0.9641, 0.647], ["Hf", 0.7419, 0.4002, 0.7609], ["Hf", 0.7835, 0.2328, 0.8218], ["O", 0.6877, 0.3232, 0.7099], ["Sc", 0.1666, 0.3226, 0.6159], ["Sc", 0.5311, 0.6806, 0.5825], ["O", 0.1397, 0.1985, 0.9831], ["O", 0.4744, 0.9831, 0.5312], ["Hf", 0.9484, 0.4798, 0.6361], ["Hf", 0.6768, 0.8834, 0.907], ["O", 0.0944, 0.56, 0.5084], ["Hf", 0.6862, 0.9895, 0.7687], ["O", 0.2404, 0.445, 0.5803], ["O", 0.6969, 0.0991, 0.7223], ["O", 0.5396, 0.2113, 0.9589], ["Hf", 0.3573, 0.4186, 0.7848], ["O", 0.6448, 0.303, 0.5963], ["Hf", 0.2314, 0.2618, 0.9391], ["O", 0.2262, 0.6476, 0.8683], ["O", 0.0595, 0.0391, 0.727], ["O", 0.2612, 0.4907, 0.8157], ["O", 0.9087, 0.8666, 0.6987], ["O", 0.831, 0.6768, 0.7483], ["Sc", 0.5842, 0.0706, 0.8478], ["O", 0.0002, 0.5936, 0.5959], ["Hf", 0.996, 0.5377, 0.9382], ["Hf", 0.32, 0.259, 0.6969], ["O", 0.2459, 0.182, 0.6026], ["O", 0.2737, 0.1458, 0.735], ["O", 0.9046, 0.3487, 0.6687], ["O", 0.6855, 0.8948, 0.7174], ["Hf", 0.6798, 0.4476, 0.5882], ["Hf", 0.6065, 0.8153, 0.6647], ["O", 0.6232, 0.1921, 0.519], ["O", 0.7291, 0.0825, 0.8171], ["O", 0.283, 0.0282, 0.7959], ["Hf", 0.4453, 0.2746, 0.855], ["Hf", 0.8459, 0.0658, 0.9036], ["Hf", 0.2105, 0.0006, 0.7375], ["O", 0.4269, 0.5543, 0.7829], ["O", 0.3386, 0.2509, 0.8941], ["Sc", 0.7982, 0.9901, 0.6894], ["O", 0.6384, 0.5292, 0.8698], ["Hf", 0.6936, 0.7455, 0.7476], ["O", 0.8042, 0.1573, 0.9502], ["O", 0.0383, 0.7329, 0.7424], ["Hf", 0.0918, 0.6799, 0.8464], ["O", 0.4008, 0.2129, 0.5392], ["O", 0.4509, 0.2396, 0.7353], ["O", 0.0053, 0.0949, 0.5482], ["O", 0.8081, 0.3909, 0.8188], ["Hf", 0.9904, 0.8898, 0.7502], ["O", 0.1242, 0.5175, 0.9661], ["Hf", 0.9147, 0.8277, 0.9296], ["O", 0.5111, 0.7005, 0.643], ["O", 0.884, 0.4657, 0.7526], ["Hf", 0.398, 0.1255, 0.7765], ["O", 0.2838, 0.8193, 0.5249], ["O", 0.0042, 0.5937, 0.8039], ["O", 0.782, 0.2174, 0.8799], ["Hf", 0.0049, 0.7453, 0.584], ["O", 0.4326, 0.0066, 0.7312], ["O", 0.5552, 0.7477, 0.7197], ["O", 0.4688, 0.6537, 0.8505], ["O", 0.1069, 0.4514, 0.6483], ["Hf", 0.6575, 0.2044, 0.9255], ["O", 0.7558, 0.8003, 0.5308], ["Hf", 0.1625, 0.8947, 0.6467], ["O", 0.9314, 0.6026, 0.6778], ["Hf", 0.3277, 0.9528, 0.5482], ["O", 0.5563, 0.5272, 0.6003], ["O", 0.2577, 0.1034, 0.9326], ["Hf", 0.9464, 0.1225, 0.7614], ["Hf", 0.5613, 0.5444, 0.819], ["O", 0.2919, 0.8715, 0.751], ["Hf", 0.9619, 0.602, 0.7412], ["O", 0.826, 0.6159, 0.8517], ["O", 0.6256, 0.8141, 0.597], ["O", 0.9622, 0.1814, 0.9027], ["O", 0.234, 0.0648, 0.5315], ["O", 0.0466, 0.2288, 0.7357], ["O", 0.5848, 0.6426, 0.5242], ["Hf", 0.1334, 0.0895, 0.5816], ["O", 0.3005, 0.3677, 0.6496], ["O", 0.1509, 0.6948, 0.5623], ["O", 0.6764, 0.0537, 0.9013], ["O", 0.6141, 0.687, 0.7956], ["O", 0.949, 0.3742, 0.9694], ["Hf", 0.006, 0.9164, 0.8462], ["O", 0.0317, 0.3767, 0.8138], ["O", 0.39, 0.7956, 0.8098], ["O", 0.784, 0.7575, 0.9245], ["Hf", 0.8723, 0.299, 0.9271], ["O", 0.5807, 0.2201, 0.8721], ["O", 0.6431, 0.6017, 0.9577], ["Hf", 0.053, 0.1525, 0.6744], ["Sc", 0.1114, 0.5229, 0.5652], ["O", 0.5548, 0.0967, 0.7837], ["O", 0.0246, 0.563, 0.8809], ["Hf", 0.2962, 0.7426, 0.5784], ["Hf", 0.3976, 0.1748, 0.6013], ["Hf", 0.724, 0.6162, 0.9026], ["O", 0.4504, 0.3224, 0.6017], ["O", 0.6626, 0.2815, 0.7875], ["O", 0.3574, 0.2653, 0.8047], ["Hf", 0.327, 0.6319, 0.8242], ["O", 0.0863, 0.0301, 0.639], ["O", 0.0392, 0.2081, 0.6154], ["O", 0.7252, 0.3423, 0.9411], ["O", 0.5482, 0.125, 0.5899], ["O", 0.6709, 0.7534, 0.8675], ["Hf", 0.0031, 0.3638, 0.7556], ["O", 0.769, 0.8861, 0.6447], ["O", 0.755, 0.1501, 0.6427], ["O", 0.2909, 0.9473, 0.8686], ["Sc", 0.601, 0.2106, 0.7405], ["O", 0.1334, 0.8678, 0.7054], ["O", 0.8325, 0.5326, 0.9349], ["Hf", 0.9228, 0.4909, 0.8389], ["O", 0.8578, 0.7365, 0.6064], ["O", 0.2647, 0.9904, 0.6777], ["O", 0.2054, 0.7094, 0.7966], ["O", 0.7217, 0.7147, 0.6826], ["O", 0.9887, 0.6904, 0.9517], ["O", 0.043, 0.7999, 0.6344], ["O", 0.9208, 0.3458, 0.5094], ["O", 0.4277, 0.8294, 0.5794], ["O", 0.8105, 0.4838, 0.6109], ["O", 0.5563, 0.8887, 0.7825], ["O", 0.9259, 0.8622, 0.9896], ["O", 0.0182, 0.3956, 0.5844], ["Hf", 0.5288, 0.3025, 0.5481], ["O", 0.1313, 0.2479, 0.5454], ["O", 0.9057, 0.1238, 0.6929], ["Hf", 0.195, 0.7471, 0.7374], ["O", 0.4484, 0.4299, 0.5379], ["O", 0.202, 0.9332, 0.588], ["O", 0.1532, 0.1525, 0.8528], ["O", 0.133, 0.8351, 0.8521], ["O", 0.5672, 0.9212, 0.8633], ["O", 0.9415, 0.8233, 0.8028], ["O", 0.1732, 0.2432, 0.6749], ["O", 0.3205, 0.3514, 0.9753], ["O", 0.9357, 0.3825, 0.8838], ["O", 0.6621, 0.405, 0.5314], ["O", 0.8226, 0.2186, 0.5578], ["O", 0.3465, 0.5497, 0.6535], ["O", 0.0799, 0.4765, 0.7297], ["O", 0.4074, 0.1619, 0.6623], ["O", 0.3806, 0.6204, 0.5764], ["Hf", 0.2827, 0.0932, 0.8716], ["Hf", 0.862, 0.7472, 0.6666], ["Hf", 0.5444, 0.956, 0.5863], ["O", 0.4261, 0.1145, 0.8431], ["O", 0.2023, 0.6345, 0.6969], ["Hf", 0.4174, 0.0043, 0.6713], ["Hf", 0.5412, 0.789, 0.8319], ["O", 0.9393, 0.8738, 0.5569], ["O", 0.6419, 0.5008, 0.7711], ["O", 0.9634, 0.7682, 0.8736], ["O", 0.9772, 0.9677, 0.9032], ["Hf", 0.9772, 0.2622, 0.5565], ["O", 0.4316, 0.8511, 0.6819], ["Hf", 0.3824, 0.4644, 0.6015], ["O", 0.2923, 0.3955, 0.7292], ["O", 0.3566, 0.7083, 0.7301], ["O", 0.8196, 0.9087, 0.8672], ["Hf", 0.2144, 0.4861, 0.6871]]}, "structure_after_r2scan": {"lattice_angstrom": [[13.113, 0.0, 0.0], [0.0, 13.113, 0.0], [0.0, 0.0, 33.459]], "sites_fractional": [["In", 0.9671, 0.9856, 0.506], ["In", 0.262, 0.2234, 0.5068], ["In", 0.9928, 0.4716, 0.4757], ["In", 0.1853, 0.7057, 0.4922], ["In", 0.5422, 0.0834, 0.4876], ["In", 0.7674, 0.29, 0.5], ["In", 0.5149, 0.5279, 0.4924], ["In", 0.69, 0.7294, 0.4849], ["Sb", 0.1408, 0.3496, 0.441], ["Sb", 0.3739, 0.1402, 0.4395], ["Sb", 0.1005, 0.8731, 0.4488], ["Sb", 0.3575, 0.6237, 0.446], ["Sb", 0.6279, 0.3857, 0.4413], ["Sb", 0.8597, 0.1215, 0.4495], ["Sb", 0.6064, 0.8916, 0.4404], ["Sb", 0.8582, 0.6219, 0.4441], ["In", 0.9943, 0.2385, 0.3956], ["In", 0.2464, 0.9939, 0.3959], ["In", 0.9903, 0.7458, 0.3942], ["In", 0.2467, 0.4931, 0.3931], ["In", 0.5059, 0.2594, 0.3912], ["In", 0.7501, 0.9971, 0.3933], ["In", 0.4886, 0.7486, 0.3946], ["In", 0.7496, 0.5005, 0.3898], ["Sb", 0.125, 0.125, 0.3429], ["Sb", 0.375, 0.375, 0.3429], ["Sb", 0.125, 0.625, 0.3429], ["Sb", 0.375, 0.875, 0.3429], ["Sb", 0.625, 0.125, 0.3429], ["Sb", 0.875, 0.375, 0.3429], ["Sb", 0.625, 0.625, 0.3429], ["Sb", 0.875, 0.875, 0.3429], ["In", 0.0, 0.0, 0.2939], ["In", 0.25, 0.25, 0.2939], ["In", 0.0, 0.5, 0.2939], ["In", 0.25, 0.75, 0.2939], ["In", 0.5, 0.0, 0.2939], ["In", 0.75, 0.25, 0.2939], ["In", 0.5, 0.5, 0.2939], ["In", 0.75, 0.75, 0.2939], ["Sb", 0.125, 0.375, 0.2449], ["Sb", 0.375, 0.125, 0.2449], ["Sb", 0.125, 0.875, 0.2449], ["Sb", 0.375, 0.625, 0.2449], ["Sb", 0.625, 0.375, 0.2449], ["Sb", 0.875, 0.125, 0.2449], ["Sb", 0.625, 0.875, 0.2449], ["Sb", 0.875, 0.625, 0.2449], ["In", 0.0, 0.25, 0.196], ["In", 0.25, 0.0, 0.196], ["In", 0.0, 0.75, 0.196], ["In", 0.25, 0.5, 0.196], ["In", 0.5, 0.25, 0.196], ["In", 0.75, 0.0, 0.196], ["In", 0.5, 0.75, 0.196], ["In", 0.75, 0.5, 0.196], ["Sb", 0.125, 0.125, 0.147], ["Sb", 0.375, 0.375, 0.147], ["Sb", 0.125, 0.625, 0.147], ["Sb", 0.375, 0.875, 0.147], ["Sb", 0.625, 0.125, 0.147], ["Sb", 0.875, 0.375, 0.147], ["Sb", 0.625, 0.625, 0.147], ["Sb", 0.875, 0.875, 0.147], ["In", 0.0072, 0.9965, 0.0965], ["In", 0.2581, 0.2403, 0.1002], ["In", 0.9932, 0.5061, 0.1003], ["In", 0.2636, 0.7473, 0.0926], ["In", 0.5062, 0.9928, 0.0953], ["In", 0.7483, 0.2499, 0.0953], ["In", 0.4977, 0.5064, 0.0949], ["In", 0.7569, 0.7417, 0.0976], ["Sb", 0.1412, 0.389, 0.0617], ["Sb", 0.3696, 0.1173, 0.0463], ["Sb", 0.141, 0.8824, 0.0424], ["Sb", 0.3929, 0.6303, 0.0354], ["Sb", 0.6206, 0.3803, 0.0445], ["Sb", 0.8883, 0.131, 0.0475], ["Sb", 0.6411, 0.8665, 0.0455], ["Sb", 0.8601, 0.5997, 0.0461], ["In", 0.0231, 0.276, 0.0107], ["In", 0.2143, 0.0539, 0.9896], ["In", 0.0009, 0.7353, 0.0127], ["In", 0.2507, 0.4877, 0.0005], ["In", 0.4587, 0.2783, 0.0025], ["In", 0.808, 0.9625, 0.0053], ["In", 0.569, 0.7232, 0.9858], ["In", 0.731, 0.4798, 0.9806], ["O", 0.9993, 0.0166, 0.802], ["O", 0.858, 0.2597, 0.752], ["O", 0.4772, 0.4145, 0.8312], ["O", 0.2747, 0.7759, 0.6355], ["O", 0.1368, 0.9005, 0.7759], ["Hf", 0.7085, 0.1605, 0.5885], ["O", 0.7052, 0.0051, 0.5731], ["O", 0.8007, 0.9516, 0.9421], ["O", 0.7464, 0.8519, 0.7909], ["O", 0.9383, 0.1972, 0.8183], ["Hf", 0.7854, 0.8673, 0.5781], ["O", 0.1355, 0.3251, 0.9045], ["O", 0.8562, 0.0027, 0.7506], ["Hf", 0.8135, 0.2482, 0.6882], ["Hf", 0.4489, 0.8447, 0.7429], ["Hf", 0.3807, 0.6987, 0.6709], ["Hf", 0.2584, 0.8825, 0.8158], ["O", 0.3967, 0.0169, 0.603], ["Hf", 0.8253, 0.7664, 0.8319], ["Hf", 0.0501, 0.2618, 0.8606], ["O", 0.5827, 0.8329, 0.9428], ["O", 0.5654, 0.9652, 0.6463], ["Hf", 0.7458, 0.4039, 0.7619], ["Hf", 0.7894, 0.2348, 0.8214], ["O", 0.6945, 0.3282, 0.7105], ["Sc", 0.1712, 0.3264, 0.6157], ["Sc", 0.5381, 0.684, 0.5819], ["O", 0.142, 0.1975, 0.9815], ["O", 0.4798, 0.9883, 0.5309], ["Hf", 0.9554, 0.4868, 0.6389], ["Hf", 0.6813, 0.8841, 0.9054], ["O", 0.093, 0.5669, 0.5091], ["Hf", 0.691, 0.9949, 0.7678], ["O", 0.2452, 0.449, 0.5798], ["O", 0.704, 0.1059, 0.7216], ["O", 0.5403, 0.2101, 0.9583], ["Hf", 0.3593, 0.4235, 0.785], ["O", 0.649, 0.308, 0.596], ["Hf", 0.2356, 0.2637, 0.9384], ["O", 0.2317, 0.657, 0.8685], ["O", 0.0667, 0.0428, 0.7265], ["O", 0.2635, 0.4958, 0.8159], ["O", 0.9135, 0.8717, 0.6988], ["O", 0.8308, 0.6771, 0.7605], ["Sc", 0.5885, 0.074, 0.847], ["O", 0.0075, 0.5993, 0.598], ["Hf", 0.9994, 0.5367, 0.9372], ["Hf", 0.3249, 0.2631, 0.6964], ["O", 0.2519, 0.1872, 0.6013], ["O", 0.2788, 0.1488, 0.7337], ["O", 0.9146, 0.3527, 0.6718], ["O", 0.691, 0.9019, 0.716], ["Hf", 0.6889, 0.4513, 0.5887], ["Hf", 0.615, 0.8179, 0.6637], ["O", 0.628, 0.1985, 0.5193], ["O", 0.7328, 0.085, 0.817], ["O", 0.287, 0.0303, 0.7941], ["Hf", 0.448, 0.2774, 0.8541], ["Hf", 0.8484, 0.0713, 0.9049], ["Hf", 0.2173, 0.0026, 0.7354], ["O", 0.4296, 0.558, 0.7828], ["O", 0.3413, 0.2532, 0.893], ["Sc", 0.8051, 0.9948, 0.689], ["O", 0.6403, 0.5314, 0.8696], ["Hf", 0.6985, 0.7518, 0.7472], ["O", 0.8063, 0.1615, 0.9505], ["O", 0.041, 0.7362, 0.7413], ["Hf", 0.0959, 0.6848, 0.8463], ["O", 0.4093, 0.2175, 0.538], ["O", 0.4557, 0.243, 0.7344], ["O", 0.0115, 0.0992, 0.547], ["O", 0.8144, 0.3923, 0.8191], ["Hf", 0.9957, 0.8942, 0.7503], ["O", 0.1266, 0.5201, 0.9659], ["Hf", 0.914, 0.8266, 0.9286], ["O", 0.518, 0.7044, 0.6425], ["O", 0.8874, 0.4684, 0.7521], ["Hf", 0.4023, 0.1284, 0.7753], ["O", 0.2898, 0.8238, 0.524], ["O", 0.01, 0.5973, 0.804], ["O", 0.7847, 0.2219, 0.8797], ["Hf", 0.0087, 0.7488, 0.5813], ["O", 0.436, 0.0099, 0.7299], ["O", 0.5621, 0.7519, 0.718], ["O", 0.4728, 0.6583, 0.8502], ["O", 0.113, 0.4561, 0.6481], ["Hf", 0.6588, 0.2073, 0.9252], ["O", 0.7561, 0.8138, 0.5271], ["Hf", 0.1656, 0.8978, 0.6451], ["O", 0.931, 0.611, 0.6794], ["Hf", 0.3323, 0.9573, 0.5475], ["O", 0.5659, 0.5319, 0.5992], ["O", 0.2616, 0.1043, 0.9314], ["Hf", 0.9547, 0.1251, 0.7616], ["Hf", 0.5635, 0.5482, 0.819], ["O", 0.2978, 0.8734, 0.7493], ["Hf", 0.961, 0.6085, 0.743], ["O", 0.8305, 0.6138, 0.8519], ["O", 0.6335, 0.817, 0.5962], ["O", 0.9645, 0.187, 0.9032], ["O", 0.2409, 0.0706, 0.5306], ["O", 0.0513, 0.2333, 0.735], ["O", 0.5888, 0.6485, 0.5227], ["Hf", 0.1391, 0.0941, 0.5807], ["O", 0.3058, 0.3727, 0.6494], ["O", 0.1561, 0.7012, 0.5612], ["O", 0.6813, 0.0569, 0.9002], ["O", 0.6173, 0.6909, 0.7947], ["O", 0.9513, 0.3755, 0.9695], ["Hf", 0.0009, 0.9189, 0.8473], ["O", 0.0347, 0.3777, 0.8129], ["O", 0.3941, 0.7996, 0.809], ["O", 0.7828, 0.7581, 0.9262], ["Hf", 0.8724, 0.3046, 0.9267], ["O", 0.5824, 0.2224, 0.8721], ["O", 0.6439, 0.6029, 0.9565], ["Hf", 0.0575, 0.1572, 0.6737], ["Sc", 0.114, 0.5253, 0.5658], ["O", 0.5597, 0.0998, 0.7823], ["O", 0.0314, 0.5655, 0.8804], ["Hf", 0.304, 0.7458, 0.5772], ["Hf", 0.4038, 0.1791, 0.6004], ["Hf", 0.7274, 0.6183, 0.9018], ["O", 0.4545, 0.327, 0.601], ["O", 0.6677, 0.2837, 0.7877], ["O", 0.3619, 0.2689, 0.8035], ["Hf", 0.3305, 0.6373, 0.8243], ["O", 0.0924, 0.035, 0.6384], ["O", 0.0442, 0.2128, 0.6147], ["O", 0.7249, 0.3451, 0.9411], ["O", 0.5538, 0.1281, 0.5905], ["O", 0.6773, 0.7538, 0.866], ["Hf", 0.0081, 0.3685, 0.7542], ["O", 0.7814, 0.8919, 0.6426], ["O", 0.7623, 0.1583, 0.6427], ["O", 0.2937, 0.95, 0.8672], ["Sc", 0.6061, 0.2156, 0.7399], ["O", 0.1388, 0.8688, 0.7027], ["O", 0.8352, 0.5321, 0.9342], ["Hf", 0.9299, 0.4925, 0.8387], ["O", 0.8606, 0.7394, 0.6022], ["O", 0.2703, 0.9912, 0.6756], ["O", 0.2094, 0.7126, 0.7959], ["O", 0.7365, 0.7238, 0.6841], ["O", 0.989, 0.6897, 0.9511], ["O", 0.0402, 0.807, 0.6321], ["O", 0.9241, 0.3515, 0.5098], ["O", 0.4339, 0.8325, 0.5786], ["O", 0.8209, 0.4829, 0.6119], ["O", 0.5611, 0.8915, 0.7809], ["O", 0.9257, 0.8621, 0.9887], ["O", 0.0242, 0.4003, 0.5846], ["Hf", 0.5349, 0.3107, 0.5479], ["O", 0.136, 0.253, 0.5451], ["O", 0.9115, 0.1267, 0.6929], ["Hf", 0.1983, 0.7512, 0.7366], ["O", 0.4536, 0.436, 0.537], ["O", 0.2066, 0.9395, 0.5867], ["O", 0.1563, 0.1556, 0.8524], ["O", 0.1314, 0.8421, 0.8497], ["O", 0.5736, 0.9241, 0.8617], ["O", 0.9468, 0.8254, 0.802], ["O", 0.1784, 0.2469, 0.6739], ["O", 0.3234, 0.3522, 0.975], ["O", 0.9416, 0.3877, 0.8845], ["O", 0.6721, 0.4113, 0.532], ["O", 0.8276, 0.2217, 0.5577], ["O", 0.3508, 0.5547, 0.6524], ["O", 0.0832, 0.4833, 0.7293], ["O", 0.4109, 0.1655, 0.6613], ["O", 0.3879, 0.6235, 0.5757], ["Hf", 0.2864, 0.0954, 0.8706], ["Hf", 0.8732, 0.7589, 0.6624], ["Hf", 0.5508, 0.9603, 0.5857], ["O", 0.4296, 0.1173, 0.8417], ["O", 0.2075, 0.6393, 0.6958], ["Hf", 0.4222, 0.0071, 0.6698], ["Hf", 0.5455, 0.7926, 0.8308], ["O", 0.9437, 0.8782, 0.5543], ["O", 0.6452, 0.5029, 0.7719], ["O", 0.967, 0.7665, 0.8732], ["O", 0.9771, 0.9714, 0.9043], ["Hf", 0.9822, 0.2669, 0.5566], ["O", 0.4355, 0.8542, 0.6807], ["Hf", 0.3856, 0.4686, 0.6013], ["O", 0.2961, 0.3997, 0.729], ["O", 0.3626, 0.7109, 0.7289], ["O", 0.8275, 0.9006, 0.8663], ["Hf", 0.22, 0.4913, 0.687]]}, "definitions": "The barrier for holes is the channel's valence edge less the insulator's, and that for electrons is the insulator's conduction edge less the channel's. By our own rule, the glass's valence edge passes over one filled level for every 20 anions, which in oxides usually puts it 0.2 to 0.7 eV under the highest, and with nitrogen can put it further. Its conduction edge passes over up to as many empty levels that are spread over fewer than ten atoms.", "notes_on_the_results": {"caveats": ["The channel has next to no gap in this calculation, and any that the real one has would lower the barrier for electrons."]}, "run_times": ["r²SCAN and HSE06 on the channel's crystal in our DFT code (8 atoms): 59 s on 16 vCPUs (AMD EPYC).", "melt, quench and vibrations of the glass with PET-MAD, 6 runs (106 atoms): 2,211 to 2,326 s each on 4 vCPUs (AMD EPYC).", "r²SCAN relaxation of the glass in our DFT code, 6 runs (106 atoms): 157 to 809 s each on 16 vCPUs (AMD EPYC, Intel Xeon).", "levels of the glass in our DFT code, once with HSE06 and twice with dielectric-dependent PBE0, 6 runs (106 atoms): 526 to 819 s each on 16 vCPUs (AMD EPYC, Intel Xeon).", "melt and quench of the insulator on the channel with PET-MAD, 10 runs (277 atoms): 789 to 1,779 s each on 16 vCPUs (AMD EPYC, Intel Xeon).", "r²SCAN relaxation of the stack in our DFT code, 10 runs (277 atoms): 700 to 1,486 s each on 16 vCPUs (AMD EPYC, Intel Xeon)."]}